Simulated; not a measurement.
{"formula": "Al2TiI4Br4", "space_group": "C2/m", "property": "Bader charges", "method": {"name": "r²SCAN+U+rVV10 (U = 1.4 eV on Ti), with Bader's analysis of the density", "program": "our DFT code", "known_error": "In our tests on over 100 crystals, our DFT code's and VASP's mean charges of an element differed by 0.01 e in the median, and by about 0.3 e at most, in perchlorates, where our DFT code's match a calculation with all the electrons."}, "notes": ["A Bader charge is not an oxidation state: in a salt it's usually smaller, and in an alloy it also counts how the atoms share the space.", "Our own script averages the atoms' charges, and gives any maximum of the density on a bond between two like atoms of a non-metal or metalloid to those atoms.", "The values leave out spin–orbit coupling.", "The remaining notes are on the crystal's structure and ground state.", "In our tests on five chlorides and bromides, the gap in r²SCAN with a U was up to 1.5 eV too narrow.", "r²SCAN+U+rVV10 can choose the wrong magnetic order, or give one to a crystal that really has none."], "caution": "The crystal's structure or ground state is in some doubt; see the notes after the results.", "values": {"mean_charges_e": {"Al": 2.28, "Ti": 1.4, "I": -0.7, "Br": -0.79}, "mean_basin_volumes_Å3": {"Al": 6.0, "Ti": 13.6, "I": 48.7, "Br": 40.5}}, "structure": {"cell": {"a": 13.918, "b": 8.37, "c": 6.637, "beta": 96.73}, "sites": [["Al", "4i", 0.1799, 0, 0.6276], ["Ti", "2a", 0, 0, 0], ["I", "8j", 0.0943, 0.2394, 0.7681], ["Br", "4i", 0.1645, 0, 0.2713], ["Br", "4i", 0.3418, 0, 0.7243]], "relaxed_in": "r²SCAN+U+rVV10 (U = 1.4 eV on Ti)", "starting_structure": "a calculated one from the Open Quantum Materials Database"}, "ground_state": {"method": "r²SCAN+U+rVV10", "program": "our DFT code", "energy_above_hull_meV_per_atom": 1, "magnetic_order": "antiferromagnetic"}, "notes_on_the_results": {"notes": ["The remaining notes are on the crystal's structure and ground state.", "The crystal's relaxation moved far from the starting structure."]}, "run_times": {"this_property": ["Our DFT code, r²SCAN+U+rVV10 single point with Bader charges (22 atoms, 64 k-points, spin-polarised): 76 s on 16 vCPUs (Intel Xeon)."]}}